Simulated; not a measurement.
{"step": "SiF3* → SiF2* + F*", "face": "Mo(321)", "about": "Part of a network of reactions for the thermal atomic layer deposition of Mo on itself. The slab was cut from the crystal at rev-vdW-DF2's lattice (a = 3.149 Å), and is 8.2 Å thick, with its lowest 45% of atoms held. It has narrow (110) terraces, between close-packed steps. In rev-vdW-DF2's tests of this slab with Cl, CO and an adatom, a finer k-mesh than the energies' moved an energy of adsorption by up to 0.02 eV (0.9%), a wider cell (where the site was the same) by 0.010 eV (0.5%), and more held layers by 0.007 eV (0.4%), where the percentages are of those energies' mean size.", "method": "Plane-wave PAW DFT in our DFT code. rev-vdW-DF2 made the structures and vibrations, from starts that learned potentials proposed, and r²SCAN+rVV10, optB88-vdW and RPBE are single points on those structures. optB88-vdW is close kin to rev-vdW-DF2, so their agreement shows little, and RPBE has no dispersion, so it binds large fragments too weakly. A star marks what is adsorbed. Each fragment is alone in its cell on a clean face, where a film that grows is crowded and rough. Energies are electronic, with no zero-point energy unless they say so. The slab is Mo66, with its lowest 30 atoms held, in a cell of 1.11 nm² by 22.5 Å, with a dipole correction. Its k-mesh is 2×2 shifted for structures and 3×3 for energies, which are extrapolated from a Gaussian smearing of 0.2 eV. Each energy had a search for lower electronic states. rev-vdW-DF2's also tested for a magnet, and the other methods have spin only where it found one. Wavenumbers are with the slab held still, so by the reduced mass the stretch of a bond to one of its atoms is too low, by up to about half where that atom is much the lighter. Reactants and products are each at their lowest found, and apart, from runs that aren't among those timed here. Atoms count as bonded within 1.22 times the sum of their covalent radii plus 0.1 Å, and hollows of different stacking aren't told apart.", "search": "The learned potential PET-MAD began 18 scans and 40 guesses with the bonds half made, and refined the lowest, which it also tried at 24 other places. Another learned potential climbed from 32 copies of the lowest tops. DFT tried 3 of the lowest paths, and a lower one may exist. Moves between sites and conformers are taken to be faster than the step. One calculator jumped between all these structures, which is the likely cause of any warning on its trajectory's energy.", "known_errors": ["Against 15 barriers of small molecules on Ru, Rh, Ir and NiAl, derived from measurements (three are those of functionals that match molecular beams, one of them RPBE), the mean absolute error was 0.41 eV (46% of the mean size) in rev-vdW-DF2, 0.50 (55%) in r²SCAN+rVV10, 0.35 (39%) in optB88-vdW and 0.16 (18%) in RPBE. On average rev-vdW-DF2 put the 7 from the gas 0.56 eV (77%) too low, the 5 splittings on the surface 0.29 eV (31%) too low and the 3 recombinations 0.28 eV (22%) too high. In rev-vdW-DF2, 29 differences between them of over 0.2 eV (0.87 on average) were 58% off, and 86% had the right sign. So rev-vdW-DF2 missed our pass mark (0.2 eV and 25%, with differences under 50% off and 85% right in sign). RPBE met it. Trends between faces are barely tested. No measured case had a halogen, a precursor or a large ligand, or was on Mo or a silicide.", "A random 162 steps were searched again on PET-MAD alone, about three times as hard and from another seed. In rev-vdW-DF2 its top was over 0.1 eV lower (about 14% of a typical barrier) in 24, and that much higher in 11. Only 10 of the lower ones were converged saddles that lead to the products, and those were at most 0.5 eV lower.", "As a test of the program alone, VASP made r²SCAN+rVV10 single points on the same structures for 1099 steps of smaller fragments without spin. Its barriers differed from our DFT code's by a mean 0.004 eV (0.6% of their mean size), and by at most 0.03."], "outcome": "The top is a saddle that was converged on DFT's forces, with a negative curvature along its mode. DFT relaxations from its two sides gave the structures before and after it. Those could stop at 0.05 eV/Å, so either may be a shelf and no true minimum.", "top_above_the_reactants_eV": {"rev-vdW-DF2": 0.23, "r²SCAN+rVV10": 0.27, "optB88-vdW": 0.23, "RPBE": 0.19, "range": "0.08 eV, 35% of their mean size (0.04 eV without RPBE)"}, "reaction_energy_eV": {"rev-vdW-DF2": -0.66, "r²SCAN+rVV10": -0.7, "optB88-vdW": -0.62, "RPBE": -0.74, "range": "0.12 eV, 18% of their mean size (0.08 eV without RPBE)", "signs": "agree"}, "rates": {"about": "By transition-state theory, at kT/h over the highest in free energy of the top and the two sides, with no tunnelling, diffusion or count of equivalent paths. Where two fragments meet, a constant is per site, and is to be multiplied by both coverages. The adsorbate's atoms vibrate harmonically on a rigid slab, with imaginary modes and those under 50 cm⁻¹ raised to that, which understates the entropy of what is loosely bound.", "°C": [200, 300, 400], "forward": {"rev-vdW-DF2_zero_point_change_to_the_top_eV": -0.03, "rev-vdW-DF2_prefactor_over_the_top_at_300_°C_per_s": "1.0e+13", "log10_rate_constant_per_s": {"rev-vdW-DF2": [10.9, 11.3, 11.6], "r²SCAN+rVV10": [10.4, 10.9, 11.2], "optB88-vdW": [10.9, 11.3, 11.6], "RPBE": [11.2, 11.6, 11.8], "range": [0.8, 0.7, 0.6], "range_without_RPBE": [0.5, 0.4, 0.4]}}, "backward": {"rev-vdW-DF2_zero_point_change_to_the_top_eV": 0.0, "rev-vdW-DF2_prefactor_over_the_top_at_300_°C_per_s": "7.2e+12", "log10_rate_constant_per_s": {"rev-vdW-DF2": [3.5, 5.1, 6.3], "r²SCAN+rVV10": [2.4, 4.3, 5.6], "optB88-vdW": [3.8, 5.4, 6.5], "RPBE": [2.9, 4.7, 5.9], "range": [1.4, 1.1, 0.9], "range_without_RPBE": [1.4, 1.1, 0.9]}}}, "in_rev-vdW-DF2": {"apart": {"SiF3*": "F to 1 Mo (×2); Si to 5 Mo", "F*": "F to 2 Mo", "SiF2*": "Si to 5 Mo; F to 1 Mo"}, "along_the_path": {"before": {"eV_against_the_top_on_the_structures_mesh": -0.21, "parting_Si2–F3_Å": 1.73, "bonded": "F to 1 Mo (×2); Si to 5 Mo"}, "top": {"eV_against_the_top_on_the_structures_mesh": 0.0, "parting_Si2–F3_Å": 2.08, "bonded": "Si to 5 Mo; F to 2 Mo"}, "after": {"eV_against_the_top_on_the_structures_mesh": -0.39, "parting_Si2–F3_Å": 3.11, "bonded": "Si to 3 Mo; F to 2 Mo; F to 1 Mo"}}, "at_the_top": {"bonds_to_the_slab_Å": {"Si2–Mo(s)": [2.48, 2.83, 2.95, 2.99, 3.14], "F3–Mo(s)": [2.19, 2.34]}, "own_bonds_Å": {"F1–Si2": 1.63, "Si2–F3": 2.08, "Si2–F4": 1.62}, "bader_charge_e": -0.9, "bader_charges_e": {"F1": -0.87, "Si2": 1.62, "F3": -0.78, "F4": -0.86}, "work_function_eV": {"clean": 4.45, "with_it": 4.86}, "d_band_centre_of_the_bonded_atoms_when_clean_eV": -0.19, "largest_move_of_a_slab_atom_Å": 0.1, "wavenumbers_cm-1": "158i 61 88 106 128 168 216 229 333 406 760 802", "structure_Å": "F1 0.00 0.00 1.79; Si2 -1.31 0.55 0.98; F3 -2.41 -1.06 1.71; F4 -2.00 1.47 2.13; Mo(s) -1.90 0.34 -1.42; Mo(s) -0.92 2.78 -0.73; Mo(s) 1.08 0.89 -0.72; Mo(s) -3.97 -0.44 0.08; Mo(s) -1.88 -2.39 0.04"}}, "run_times": ["a search for a fragment's poses with the learned potential PET-MAD (70 atoms): 366 s on 16 vCPUs (AMD EPYC).", "a search for a step's saddles with the learned potential PET-MAD (70 atoms): 343 s on 16 vCPUs (AMD EPYC).", "rev-vdW-DF2 search for a saddle and its ends in our DFT code, with the learned potential PET-MAD choosing the steps, 2 runs (70 atoms): 440 to 538 s each on 16 vCPUs (AMD EPYC).", "rev-vdW-DF2 relaxation of a slab in our DFT code (66 atoms): 29 s on 16 vCPUs (AMD EPYC).", "rev-vdW-DF2 single point on a slab in our DFT code, with a search for lower electronic states, 3 runs (66 to 70 atoms): 15 to 261 s each on 16 vCPUs (AMD EPYC).", "r²SCAN+rVV10 single point on a slab in our DFT code, with a search for lower electronic states, 2 runs (66 to 70 atoms): 109 to 250 s each on 16 vCPUs (AMD EPYC).", "optB88-vdW single point on a slab in our DFT code, with a search for lower electronic states, 2 runs (66 to 70 atoms): 31 to 74 s each on 16 vCPUs (AMD EPYC).", "RPBE single point on a slab in our DFT code, with a search for lower electronic states, 2 runs (66 to 70 atoms): 29 to 70 s each on 16 vCPUs (AMD EPYC).", "searches for saddles and their ends with a learned potential, and not DFT (70 atoms): 22 s on one shared H100.", "rev-vdW-DF2 force constants of an adsorbate by finite differences in our DFT code (70 atoms): 738 s on 16 vCPUs (Intel Xeon)."]}